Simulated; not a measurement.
{"formula": "Rb2BaPa2S7", "space_group": "I4/mmm", "property": "orbital make-up of the electronic states", "method": {"name": "r²SCAN+rVV10, with Löwdin's projections of the states", "program": "our DFT code", "known_error": "In our tests on 61 crystals, our DFT code and VASP agreed within 0.05 eV on a centre and 1 point on a share nine times in ten, but another choice of orbitals often changes a share by 10 to 60% of itself, and typically moves a centre by 0.1 eV, or by 0.3 for an early metal's d and 0.7 for a metal's p."}, "notes": ["Our DFT code projects the states on free atoms' orbitals, made orthogonal by Löwdin's method, and our own script averages over energy, so counts and shares are approximate.", "A shell's centre is the mean energy of the middle 80% of its filled states, over all its element's atoms, and its marks are the means around their 10% and 90% points. Its count includes its share of the bonds, so a formally empty shell has one too.", "Energies are from the valence-band top, and states are counted down to −12 eV, or −17 for Rb 4p, Ba 5p, Pa 6d and S 3p. A shell may have gaps between its marks, so its centre is a mean and needn't be a level. Weight in a distant band can pull a mark far out, and the centre too.", "In reality the 5f states of Pa are much changed by spin–orbit coupling and by correlation, which are left out, so their figures are only a rough guide.", "The shares of the highest filled and the lowest empty state are means over any states that are degenerate with them. Those within 0.3 eV can differ, since a flatter band nearby can outweigh that state.", "The rest of the states lies in shells that aren't named, such as most elements' outer s, or in no orbital, as between the atoms. Most metals' empty p shells aren't projected on, so their neighbours' counts and shares take in part of that weight.", "The empty d shell of Ba is projected on for the shares, and not for the counts.", "The d shells of Ba and Pa are wide enough to take in part of the neighbours' states, so their weight in the filled states can be too high.", "These states are calculated without spin–orbit coupling, which would split Ba 5p and Rb 4p.", "The remaining notes are on the crystal's structure and ground state.", "Few compounds of Pa have been made, so a missing competing phase is likelier than usual.", "The gap in r²SCAN+rVV10 is typically 20 to 30% too narrow, by our tests.", "With spin–orbit coupling a gap in r²SCAN+rVV10 is usually too narrow, so it needn't be nearer the real one than the gap without."], "structure": {"cell": {"a": 5.242, "c": 26.787}, "sites": [["Rb", "4e", 0, 0, 0.1853], ["Ba", "2a", 0, 0, 0], ["Pa", "4e", 0, 0, 0.4012], ["S", "2b", 0, 0, 0.5], ["S", "4e", 0, 0, 0.3087], ["S", "8g", 0, 0.5, 0.0875]], "relaxed_in": "r²SCAN+rVV10", "starting_structure": "a calculated one from the Alexandria database"}, "values": {"filled_shells": {"Rb 4p": {"electrons_per_atom": 6.0, "centre_eV": -10.09, "lower_mark_eV": -10.4, "upper_mark_eV": -9.9}, "Ba 5p": {"electrons_per_atom": 6.0, "centre_eV": -12.89, "lower_mark_eV": -13.1, "upper_mark_eV": -12.2}, "Pa 6d": {"electrons_per_atom": 2.9, "centre_eV": null, "lower_mark_eV": null, "upper_mark_eV": -1.5}, "Pa 5f": {"electrons_per_atom": 1.7, "centre_eV": -1.4, "lower_mark_eV": -3.5, "upper_mark_eV": -0.7}, "S 3p": {"electrons_per_atom": 4.6, "centre_eV": -1.78, "lower_mark_eV": -3.4, "upper_mark_eV": -0.6}}, "shares_within_0.3_eV_of_the_valence_band_top_percent": {"S 3p": 94, "Pa 5f": 2, "Ba 5d": 1, "Pa 6d": 1, "the rest": 1}, "shares_within_0.3_eV_of_the_conduction_band_bottom_percent": {"Pa 5f": 88, "Pa 6d": 8, "Ba 5d": 1, "S 3p": 1, "the rest": 2}, "shares_of_the_highest_filled_state_percent": {"S 3p": 97, "Pa 5f": 1, "the rest": 1}, "shares_of_the_lowest_empty_state_percent": {"Pa 5f": 48, "Pa 6d": 41, "Ba 5d": 9, "the rest": 2}}, "ground_state": {"method": "r²SCAN+rVV10", "program": "our DFT code", "energy_above_hull_meV_per_atom": 10, "magnetic_order": "none"}, "notes_on_the_results": {"notes": ["Part of Pa 6d lies far down, among the s bands, which pull its lower mark down to −11.9 eV, and can pull its centre too, which comes out at −4.41 eV, so neither is given as a value.", "The highest energy at which Rb 4p holds most of the states is −9.82 eV, and the next band begins 5.85 eV above that. The highest energy at which Ba 5p holds most of the states is −12.77 eV, and the next band begins 0.20 eV above that."]}, "run_times": {"this_property": ["Our DFT code, r²SCAN+rVV10 single point with density of states, 2 runs (12 atoms, 5×5×5 k-mesh, 11×11×11 k-mesh for the density of states): 42 to 52 s each on 16 vCPUs (Intel Xeon).", "Of these, the runs added for the analysis of the shells (methods run: r²SCAN+rVV10) used 14 vCPU-minutes.", "Of these, the runs added for the analysis of the band edges (methods run: r²SCAN+rVV10) used 11 vCPU-minutes.", "A calculation may also rest on runs that weren't added for it."]}}